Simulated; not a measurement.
{"formula": "YB2C2", "space_group": "P4/mbm", "property": "surface energy and work function", "of": {"face": "(1 0 1)", "termination": "half a plane of Y, with BC at 0.44 Å beneath it as cut"}, "method": {"name": "r²SCAN on a slab", "program": "dft", "known_error": "In our r²SCAN tests, work functions were 0.2 eV too low on average and up to 0.7 (37 faces of 16 crystals), and five elements' mean surface energies within 21% of measurement; compounds' are untested."}, "notes": ["The surface stress is rough: in our test on one face of a metal, it went from 0.8 to 1.9 N/m with the mesh and the thickness.", "The cut leaves half of one plane on each side, and a face that ends in a whole plane can have very different values.", "The cut breaks 23.3 Y–B (2.74 Å), 23.3 Y–C (2.68 Å), 5.8 B–C (1.60 Å) and 2.9 B–B (2.06 Å) bonds per nm², for the two new faces together.", "The slab is bare and stoichiometric. A learned potential (PET-OMat) chose its cut and starting positions, from which r²SCAN relaxed it. A reconstruction may have been missed, and no other thickness was tried."], "structure": {"cell": {"a": 5.336, "c": 3.578}, "sites": [["Y", "2a", 0, 0, 0], ["B", "4h", 0.1366, 0.6366, 0.5], ["C", "4h", 0.338, 0.838, 0.5]], "relaxed_in": "r²SCAN", "starting_structure": "a calculated one from the Materials Project", "slab": {"atoms": 80, "thickness_A": 11.9, "surface_cell": {"a": 6.42, "b": 10.67, "gamma": 90.0}}}, "values": {"surface_energy_J_per_m2": 1.92, "work_function_eV": 2.8, "tensile_surface_stress_averaged_over_directions_N_per_m": 1.6, "outer_atoms_move_out_from_slab_middle_A": {"Y": -0.19}}, "ground_state": {"method": "r²SCAN", "program": "dft", "energy_above_hull_meV_per_atom": 0, "magnetic_order": "none"}, "notes_on_the_results": {"notes": ["Another cut of this face gives 1.91 J/m², as the mean of its two sides."]}, "run_times": {"this_property": ["The learned potential PET-OMat, first guess at the structure, which DFT may not use (10 atoms): 9 s on 4 vCPUs (Intel Xeon).", "The learned potential PET-OMat, screening and relaxations of candidate slabs, 3 runs (at most 112 atoms): from 70 s (1 face) to 4.0 min (12 faces) on 16 vCPUs, summing to 8.5 min.", "r²SCAN relaxation in a fixed cell, 6 runs (cell with vacuum): from 18 s (30 atoms, 49 k-points, 5 steps) to 90 s (80 atoms, 24 k-points, 8 steps) on 16 vCPUs (AMD EPYC), summing to 5.3 min.", "r²SCAN single point, 12 runs: from 9 s (10 atoms, 2,299 k-points) to 97 s (80 atoms, 54 k-points, cell with vacuum) on 16 vCPUs (AMD EPYC), summing to 7.8 min.", "Together these used 5.8 vCPU-hours.", "These runs were for 6 cuts of its faces together."]}}